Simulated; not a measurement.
{"material": "amorphous SiO₂/largely crystalline HfO₂ with an oxide layer of 75% In and 25% V", "family": "dipole layers between amorphous silica and largely crystalline hafnia", "design": {"dopant": "In", "codopant": "V", "share": 25}, "added_cations_1e14_per_cm2": {"In": 5.44, "V": 1.81}, "method": "Learned potentials made this structure. NEP89 quenched the two films, and PET-MAD relaxed them, and then, with every mass set to 25 u, melted the middle of the stack at 5000 K, held it at 3200 K for 4.5 ps, cooled it to 1400 K in 9 ps and then to 100 K, and relaxed it. r²SCAN at 500 eV (PAW, Γ point, dipole correction) then relaxed it for up to 12 steps, towards 0.12 eV/Å. Atoms tagged 0 stayed where the potentials put them, and those tagged 2 moved as one body. The undoped stacks' and crystalline oxides' values were calculated beforehand in the DFT code, with the same PAW files. A threshold shift is the vacuum step of a blank, which is the same stack with a layer of HfO₂, less this stack's.", "check_against_measurements": "This method missed its check: for six elements, differences between mean shifts were 0.32 V off, where 0.25 was allowed and predicting no change gives 0.44. That supports a large change's direction, and not its size. The other quantities are unchecked. No measured shift was compared for In. No measured shift was compared for V.", "limits": "There is no silicon channel, gate metal or fixed charge, and the layer was put at the interface by hand. The potentials have no explicit long-range electrostatics. PET-MAD's energies favour large dipoles more than r²SCAN's do, so it probably exaggerates differences between layers. The slab's free faces can set its gap. The melt's height is fixed by an assumed volume for each oxide, which the added thickness mostly repeats.", "note": "This is one small glass. Its step scatters from glass to glass by 0.6 to 1.2 V, depending on the layer, so only the mean of many is a prediction. A state's shares are as the DFT code divides it among the atoms, and another division would give other shares.", "zero_of_the_shifts": "The blank only adds HfO₂ to HfO₂, which should shift nothing, yet its vacuum step lies 0.26 ± 0.05 V from that of the stack with no layer, for an unknown cause. So the zero of these shifts is unsure by about that much, and those from the blank were mostly more negative than the measured ones. This layer's mean shift is negative from the blank and positive from the stack with no layer, so the calculation doesn't show which way it moves a threshold.", "threshold_shift_of_all_cells_V": {"mean": -0.093, "standard_error": 0.066, "cells": 123, "mean_from_the_stack_with_no_layer": 0.174}, "r2SCAN": {"vacuum_step_hafnia_less_silica_eV": -1.112, "slab_gap_eV": 2.034, "highest_filled_state_shares": {"Si": 0.0, "O": 0.95, "Hf": 0.02, "V": 0.0, "In": 0.03}, "lowest_empty_state_shares": {"Si": 0.0, "O": 0.23, "Hf": 0.03, "V": 0.74, "In": 0.0}, "threshold_shift_V": -0.489, "largest_force_left_eV_per_angstrom": 0.226, "dopants": {"In": {"effective_coordination_number": 4.32, "oxygen_bond_angstrom": 2.112, "share_of_its_oxygens_on_Si": 0.45, "share_of_its_oxygens_on_Hf": 0.45}, "V": {"effective_coordination_number": 4.31, "oxygen_bond_angstrom": 1.779, "share_of_its_oxygens_on_Si": 0.1, "share_of_its_oxygens_on_Hf": 0.7}}, "Si_O_Si_bridges": 43, "oxygens_on_one_Si": 10, "O_O_bonds": 0}, "structure_from_the_learned_potentials": {"cell_angstrom": [10.5, 10.5, 29.0], "elements": "Si Si Si Si O Si O O O O O O O O Si O Si O O O O Si Si O Si O Si Si O Si O Si O O Si O O Si Si O Si O O O Si O Si O O O O O O O O Si O O O Si O O O O O O Si O O O Si O O O O Hf Hf Hf O O Hf O Hf O Hf O O Hf O O Hf Hf O O Hf Hf O O Hf Hf O O O O Hf O O Hf O Hf O O Hf O O O O O O O Hf O O O O Hf Hf O O O O O Hf Hf O O O O O O O O Hf Hf V In O O O In O O O In V O In O O O O In In O O O", "tags": "1011010101001010100110011001000000101001000111001101111100101101010111101222222221111221111221211111112211122121212122121112112122111222121222221111111111111111111111", "positions_angstrom": [[6.242, 1.216, 10.707], [0.029, 0.477, 6.115], [5.014, 0.229, 13.484], [1.273, 0.866, 9.67], [0.359, 4.674, 5.476], [9.108, 2.294, 10.734], [9.82, 3.483, 7.498], [0.794, 9.239, 16.419], [0.684, 6.24, 7.685], [3.516, 10.245, 13.058], [0.181, 1.954, 5.463], [3.672, 9.9, 7.767], [10.004, 7.435, 10.037], [10.15, 7.222, 5.487], [4.766, 3.734, 9.421], [7.643, 7.976, 5.565], [10.286, 6.147, 9.079], [6.54, 6.491, 7.363], [8.519, 3.264, 5.195], [7.852, 1.329, 11.087], [9.828, 5.707, 12.543], [5.299, 6.483, 8.375], [2.772, 0.63, 7.166], [4.035, 3.635, 13.077], [8.71, 8.261, 10.738], [7.267, 3.893, 7.417], [9.726, 9.904, 8.636], [3.341, 4.505, 11.917], [4.418, 3.445, 7.866], [9.18, 8.419, 5.991], [9.658, 9.838, 5.315], [4.358, 3.107, 6.296], [4.987, 6.878, 5.284], [2.139, 1.494, 8.394], [4.004, 1.986, 15.919], [1.559, 10.446, 6.323], [4.526, 6.759, 15.186], [0.732, 6.16, 6.055], [6.57, 6.749, 5.774], [5.193, 8.002, 8.945], [3.713, 6.039, 5.947], [9.44, 8.628, 7.61], [3.912, 6.239, 7.551], [3.487, 3.877, 10.396], [4.597, 9.509, 9.143], [1.791, 8.644, 11.989], [8.556, 4.02, 8.372], [9.779, 0.637, 7.559], [5.761, 2.646, 10.059], [2.527, 7.806, 17.9], [2.232, 6.563, 5.554], [10.368, 1.63, 9.983], [5.497, 5.277, 9.495], [9.149, 8.641, 12.228], [8.35, 3.307, 9.747], [0.197, 4.607, 11.694], [7.074, 5.351, 5.124], [8.817, 5.601, 8.695], [9.804, 3.23, 11.875], [9.993, 3.36, 5.886], [0.403, 5.034, 10.121], [2.079, 0.731, 11.056], [3.708, 4.437, 5.599], [0.747, 9.886, 9.22], [3.584, 1.677, 6.207], [6.345, 2.974, 18.616], [7.146, 3.866, 5.792], [4.102, 5.964, 11.966], [3.725, 9.381, 10.474], [8.631, 9.622, 9.788], [2.75, 9.853, 11.683], [5.812, 2.971, 5.562], [2.314, 10.412, 18.4], [0.726, 6.612, 23.823], [7.729, 6.612, 23.816], [4.229, 10.493, 22.345], [5.978, 2.658, 23.446], [7.728, 10.495, 22.347], [5.978, 4.128, 22.053], [9.481, 6.657, 21.86], [9.478, 2.657, 23.453], [6.181, 10.253, 18.423], [4.071, 9.483, 18.16], [8.254, 6.977, 14.966], [0.56, 9.384, 18.39], [5.98, 6.656, 21.86], [9.479, 4.128, 22.062], [4.422, 4.085, 18.384], [4.18, 9.118, 16.239], [4.304, 5.484, 20.167], [9.562, 1.415, 19.756], [7.729, 5.243, 22.343], [7.724, 3.805, 23.873], [7.863, 4.358, 16.087], [0.729, 5.245, 22.349], [8.541, 5.127, 14.39], [0.952, 2.621, 19.717], [0.719, 7.906, 19.784], [0.512, 4.217, 18.626], [2.52, 1.37, 19.788], [0.788, 7.27, 14.707], [0.698, 5.487, 20.233], [2.475, 1.408, 21.863], [2.477, 9.381, 22.062], [7.738, 4.399, 18.047], [0.835, 3.353, 16.896], [9.129, 3.116, 18.797], [0.726, 10.495, 22.349], [5.98, 1.405, 21.863], [5.975, 6.812, 19.691], [2.475, 6.659, 21.865], [4.055, 2.72, 19.799], [4.228, 5.244, 22.344], [5.903, 5.44, 18.144], [4.23, 6.61, 23.819], [9.521, 5.559, 18.156], [9.477, 9.38, 22.057], [4.229, 3.803, 23.871], [4.237, 0.175, 20.18], [5.979, 9.377, 22.056], [5.883, 1.371, 19.703], [7.711, 0.742, 20.286], [7.722, 5.516, 20.1], [0.728, 1.363, 23.824], [2.324, 5.01, 15.338], [9.406, 6.891, 19.709], [2.478, 2.657, 23.449], [4.572, 3.548, 16.275], [7.727, 9.054, 23.873], [0.725, 9.055, 23.874], [7.774, 9.294, 16.36], [4.095, 1.345, 17.419], [2.534, 6.704, 19.623], [2.477, 7.908, 23.45], [4.229, 9.052, 23.873], [0.728, 3.805, 23.876], [7.659, 8.137, 19.795], [7.728, 1.362, 23.822], [10.35, 4.001, 14.545], [4.228, 1.361, 23.818], [2.478, 4.13, 22.06], [9.478, 1.408, 21.866], [5.979, 7.906, 23.446], [9.477, 7.906, 23.446], [7.496, 9.037, 18.056], [2.568, 7.711, 15.751], [9.285, 8.104, 17.99], [1.727, 4.574, 12.245], [2.519, 4.992, 18.391], [0.309, 7.595, 12.734], [0.707, 0.18, 20.267], [7.347, 7.386, 10.706], [9.432, 0.091, 18.329], [6.109, 6.184, 11.687], [1.374, 3.66, 15.31], [4.902, 1.237, 14.783], [4.716, 4.84, 14.554], [6.298, 7.838, 17.732], [2.515, 2.251, 15.234], [4.306, 7.998, 19.633], [5.558, 0.988, 12.138], [5.992, 8.252, 15.401], [9.663, 8.184, 15.815], [5.776, 0.105, 9.559], [6.74, 5.14, 13.408], [5.97, 9.472, 13.79]]}, "structure_after_r2SCAN": {"cell_angstrom": [10.5, 10.5, 29.0], "elements": "Si Si Si Si O Si O O O O O O O O Si O Si O O O O Si Si O Si O Si Si O Si O Si O O Si O O Si Si O Si O O O Si O Si O O O O O O O O Si O O O Si O O O O O O Si O O O Si O O O O Hf Hf Hf O O Hf O Hf O Hf O O Hf O O Hf Hf O O Hf Hf O O Hf Hf O O O O Hf O O Hf O Hf O O Hf O O O O O O O Hf O O O O Hf Hf O O O O O Hf Hf O O O O O O O O Hf Hf V In O O O In O O O In V O In O O O O In In O O O", "tags": "1011010101001010100110011001000000101001000111001101111100101101010111101222222221111221111221211111112211122121212122121112112122111222121222221111111111111111111111", "positions_angstrom": [[6.275, 1.22, 10.577], [0.029, 0.477, 6.115], [5.096, 0.322, 13.355], [1.276, 0.866, 9.665], [0.359, 4.674, 5.476], [9.115, 2.278, 10.714], [9.82, 3.483, 7.498], [0.761, 9.678, 15.882], [0.684, 6.24, 7.685], [3.564, 10.311, 13.062], [0.181, 1.954, 5.463], [3.672, 9.9, 7.767], [10.029, 7.424, 10.05], [10.15, 7.222, 5.487], [4.797, 3.737, 9.391], [7.643, 7.976, 5.565], [10.29, 6.134, 9.067], [6.54, 6.491, 7.363], [8.519, 3.264, 5.195], [7.864, 1.305, 11.034], [9.874, 5.704, 12.426], [5.299, 6.483, 8.375], [2.772, 0.63, 7.166], [4.172, 3.723, 12.915], [8.716, 8.283, 10.737], [7.267, 3.893, 7.417], [9.726, 9.904, 8.636], [3.346, 4.518, 11.804], [4.418, 3.445, 7.866], [9.18, 8.419, 5.991], [9.658, 9.838, 5.315], [4.358, 3.107, 6.296], [4.987, 6.878, 5.284], [2.139, 1.494, 8.394], [4.155, 2.181, 15.642], [1.559, 10.446, 6.323], [4.461, 7.006, 14.855], [0.732, 6.16, 6.055], [6.57, 6.749, 5.774], [5.179, 7.991, 8.966], [3.713, 6.039, 5.947], [9.44, 8.628, 7.61], [3.912, 6.239, 7.551], [3.49, 3.85, 10.314], [4.637, 9.53, 9.103], [1.949, 8.651, 11.984], [8.556, 4.02, 8.372], [9.779, 0.637, 7.559], [5.833, 2.662, 9.952], [2.397, 8.345, 17.5], [2.232, 6.563, 5.554], [10.376, 1.634, 9.954], [5.518, 5.283, 9.484], [9.235, 8.645, 12.209], [8.373, 3.321, 9.754], [0.218, 4.549, 11.634], [7.074, 5.351, 5.124], [8.817, 5.601, 8.695], [9.818, 3.196, 11.862], [9.993, 3.36, 5.886], [0.424, 5.0, 10.07], [2.075, 0.752, 11.056], [3.708, 4.437, 5.599], [0.748, 9.882, 9.225], [3.584, 1.677, 6.207], [6.298, 3.459, 18.368], [7.146, 3.866, 5.792], [3.978, 6.041, 11.79], [3.815, 9.497, 10.466], [8.643, 9.634, 9.789], [2.827, 9.921, 11.674], [5.812, 2.971, 5.562], [2.278, 10.931, 17.88], [0.697, 7.063, 23.379], [7.7, 7.062, 23.372], [4.2, 10.944, 21.902], [5.949, 3.108, 23.002], [7.699, 10.946, 21.903], [5.949, 4.579, 21.609], [9.451, 7.107, 21.416], [9.448, 3.108, 23.009], [6.258, 10.593, 18.04], [4.066, 9.952, 17.709], [8.189, 7.17, 14.763], [0.603, 9.766, 17.902], [5.95, 7.106, 21.416], [9.45, 4.579, 21.618], [4.382, 4.615, 18.052], [4.218, 9.42, 15.838], [4.301, 5.934, 19.738], [9.514, 1.796, 19.332], [7.7, 5.694, 21.899], [7.695, 4.256, 23.429], [7.77, 4.531, 15.806], [0.7, 5.696, 21.905], [8.521, 5.31, 14.204], [0.86, 3.075, 19.467], [0.712, 8.362, 19.386], [0.513, 4.6, 18.242], [2.426, 1.806, 19.357], [0.809, 7.39, 14.498], [0.682, 5.922, 19.796], [2.446, 1.859, 21.419], [2.448, 9.832, 21.618], [7.713, 4.784, 17.743], [1.216, 3.457, 16.77], [9.145, 3.462, 18.318], [0.697, 10.946, 21.905], [5.951, 1.856, 21.419], [6.025, 7.311, 19.217], [2.445, 7.11, 21.421], [3.928, 3.136, 19.27], [4.199, 5.694, 21.9], [5.902, 5.899, 17.706], [4.201, 7.061, 23.375], [9.527, 5.914, 17.731], [9.448, 9.83, 21.613], [4.2, 4.254, 23.427], [4.162, 0.603, 19.751], [5.95, 9.828, 21.612], [5.827, 1.741, 19.224], [7.668, 1.189, 19.858], [7.715, 5.944, 19.669], [0.699, 1.813, 23.38], [2.387, 5.051, 14.944], [9.429, 7.299, 19.266], [2.449, 3.108, 23.005], [4.598, 3.762, 16.046], [7.698, 9.504, 23.43], [0.696, 9.506, 23.43], [7.92, 9.756, 15.932], [4.385, 1.495, 17.102], [2.51, 7.183, 19.195], [2.448, 8.358, 23.006], [4.2, 9.503, 23.429], [0.699, 4.256, 23.432], [7.734, 8.565, 19.366], [7.699, 1.813, 23.378], [10.364, 4.088, 14.514], [4.198, 1.812, 23.374], [2.449, 4.58, 21.616], [9.448, 1.859, 21.422], [5.95, 8.356, 23.002], [9.448, 8.357, 23.002], [7.71, 9.561, 17.605], [2.549, 8.214, 15.329], [9.385, 8.446, 17.516], [1.742, 4.477, 12.178], [2.49, 5.526, 17.961], [0.428, 7.534, 12.472], [0.669, 0.578, 19.785], [7.345, 7.451, 10.68], [9.311, 0.375, 17.953], [5.999, 6.319, 11.596], [1.462, 3.706, 15.09], [5.102, 1.445, 14.541], [4.668, 5.057, 14.372], [6.513, 8.234, 17.264], [2.648, 2.306, 14.978], [4.33, 8.416, 19.12], [5.486, 1.03, 11.94], [6.06, 8.33, 15.169], [9.666, 8.51, 15.328], [5.852, 0.112, 9.413], [6.728, 5.295, 13.24], [6.094, 9.582, 13.572]]}, "run_times": ["melt and quench of 2 cells with the learned potential PET-MAD, 64 runs (166 atoms): 2,128 to 5,548 s each on 4 vCPUs (AMD EPYC, Intel Xeon).", "r²SCAN relaxation, 127 runs (166 atoms): 118 to 1,987 s each on 16 vCPUs (AMD EPYC, Intel Xeon).", "HSE06 single point, 4 runs (166 atoms): 522 to 996 s each on 16 vCPUs (AMD EPYC, Intel Xeon)."]}